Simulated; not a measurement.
{"formula": "La2ScZrSb4", "space_group": "P2/m", "property": "optical response and colour of a metal", "method": {"name": "r²SCAN+rVV10", "program": "dft", "known_error": "In our tests on 21 metals, its reflectance near 633 nm missed the measured one by 4 percentage points in the median, but by 19 to 28 in copper, TiN and AuAl₂, and in an earlier test by 38 in VN."}, "notes": ["The spectrum is that of independent particles, without local fields or spin–orbit coupling. The free electrons' damping isn't calculated, but taken as 0.1 eV. The transitions between bands are smeared by 0.1 eV, and their lifetimes, which would smooth peaks and dips, are left out.", "A reflectance is a flat surface's at normal incidence, and the colour is that of its mirror reflection in daylight. They and ε are means over polarisations. The film is free-standing and has that mean ε, and the sunlight is AM1.5G. The sphere is far smaller than the wavelength, and a value for a range is a mean over photon energy.", "r²SCAN+rVV10 misplaces the f levels of La, so the transitions from or to them are unreliable.", "The lowest plasmon is taken as the first energy at which ε₁ rises through zero with an ε₂ under 2, or under 5 if that zero is sharp. The strongest peak of energy loss can lie far higher. Over 8 eV ε₁ often grazes zero, so the plasmon can be many eV wide, and another zero could have counted. Its energy hasn't been tested against measurement."], "structure": {"cell": {"a": 7.553, "b": 4.35, "c": 7.577, "beta": 109.39}, "sites": [["La", "1a", 0, 0, 0], ["La", "1e", 0.5, 0.5, 0], ["Sc", "1f", 0, 0.5, 0.5], ["Zr", "1g", 0.5, 0, 0.5], ["Sb", "2m", 0.2408, 0, 0.7206], ["Sb", "2n", 0.2599, 0.5, 0.279]], "relaxed_in": "r²SCAN+rVV10", "starting_structure": "a calculated one from the Alexandria database"}, "values": {"unscreened_plasma_energy_of_free_electrons_eV": 3.23, "least_unscreened_plasma_energy_over_polarisations_eV": 3.12, "polarisation_of_plasmon_and_onset": "none, as they are those of the mean ε", "lowest_plasmon_eV": 14.64, "interband_onset_eV": null, "reflectance_percent": {"450 nm": 42, "550 nm": 42, "633 nm": 44, "650 nm": 44}, "permittivity_at_633_nm": {"ε1": 7.8, "ε2": 15}, "interband_ε2": {"0.5 eV": 4.4, "0.75 eV": 6.8, "1 eV": 8.6, "1.25 eV": 9.9, "1.5 eV": 13, "2 eV": 15, "3 eV": 12, "5 eV": 8.4}, "colour_CIELAB": {"L*": 71, "a*": 2, "b*": 1, "C*": 2}, "sunlight_absorbed_by_an_opaque_piece_percent": 58, "daylight_through_a_10_nm_film_percent": 32, "width_of_hyperbolic_range_eV": 0.0, "absorption_of_a_small_sphere_in_water_um2_per_um3": {"400 to 700 nm": 13, "700 to 1350 nm": 4.9}, "mean_interband_ε2_from_800_to_2500_nm": 8.6}, "ground_state": {"method": "r²SCAN+rVV10", "program": "dft", "energy_above_hull_meV_per_atom": 34, "magnetic_order": "none"}, "notes_on_the_results": {"notes": ["The free electrons' plasma energy is 3.23 eV (3.3 along b, 3.3 along c and 3.1 perpendicular to the bc plane). The mean ε₁ first rises through zero at 0.71 eV, but with an ε₂ of 9.1 that is too damped to count as a plasmon. The lowest zero that is sharp, or has little loss, is the plasmon at 14.64 eV.", "Up to 8 eV, the mean ε₂ of the transitions between bands has a local peak of 15 at 1.8 eV. It is already over 1 at 0.3 eV, the lowest energy that is looked at, so no onset is given. A clear window, in which it stays under 1 just above the plasmon, is looked for only where the plasmon lies under 5 eV.", "At 633 nm, depending on the polarisation, the reflectance runs from 41 to 46%, a contrast of 5 points.", "Between 0.5 and 5 eV, a small sphere of it in water absorbs with its most prominent peak at 0.68 eV, where its cross-section for each volume is 7.4 μm² per μm³ and ε is −1.6 + 8.7i for the polarisation that absorbs most. By 5 eV that cross-section has risen further, to 57. The sphere's plasmon needs ε₁ near −3.5 and a small ε₂.", "From 4.34 eV to 5.23 eV, ε₁ is negative for one polarisation and positive for another, and that is the widest of several such stretches. But to count as hyperbolic it has to be larger in size than ε₂ in both, and no such range is 0.05 eV wide. Within that stretch it comes nearest at 4.52 eV, where ε is −1.5 + 10i along a and 1.6 + 11i perpendicular to the ab plane."]}, "run_times": {"this_property": ["r²SCAN+rVV10 single point with independent-particle optics (8 atoms, 250 k-points, 152 bands, k·p interpolation between the k-points): 53 s on 16 vCPUs (AMD EPYC)."]}}